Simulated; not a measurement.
{"material": "amorphous Zr₅₇Si₂₆Hf₁₇ oxide", "nominal_atomic_percent": {"Hf": 5.67, "O": 66.67, "Si": 8.67, "Zr": 19.0}, "how_its_cells_were_made": "The learned potential PET-MAD-S 1.6 cooled 6 melts of about 100 atoms (starting temperature 3900 to 4500 K) at 87 to 98 K/ps, with its pressure corrected to DFT's, to 45% of their starting temperature, and then to 300 K in a few ps. VASP, in r²SCAN+rVV10 without spin, then relaxed each glass's atoms and volume at 0 K. Springs kept the hot anions from pairing. So fast a quench leaves more disorder than a real glass has, and the composition may really crystallise or unmix.", "cell": "Number 2 of 6. One cell's values scatter about the glass's.", "atoms_in_the_cell": {"Hf": 5, "O": 66, "Si": 9, "Zr": 19}, "structure": {"method": "A learned potential's quench, last relaxed in r²SCAN+rVV10 by our DFT code.", "cubic_cell_side_angstrom": 10.63, "positions_angstrom": {"Hf": [[7.1, 3.31, 10.02], [9.38, 8.71, 1.01], [9.53, 1.93, 1.77], [1.43, 6.58, 1.25], [10.42, 5.61, 6.46]], "O": [[6.09, 5.46, 6.88], [8.91, 3.96, 2.13], [5.71, 6.96, 8.87], [5.41, 4.29, 9.21], [8.65, 6.17, 7.29], [3.05, 8.22, 5.21], [10.11, 2.85, 3.81], [0.11, 7.43, 8.18], [0.69, 4.64, 2.12], [9.58, 1.06, 5.52], [9.6, 1.31, 8.28], [1.73, 6.2, 6.42], [3.51, 3.94, 4.85], [7.93, 5.11, 10.55], [5.82, 10.58, 2.27], [5.76, 6.46, 0.98], [9.29, 5.91, 3.42], [0.99, 1.71, 2.26], [4.67, 9.13, 10.62], [8.61, 3.75, 8.63], [5.37, 1.94, 10.49], [3.6, 5.55, 8.02], [0.2, 2.8, 0.15], [7.69, 9.76, 0.31], [8.12, 7.57, 9.41], [5.57, 8.41, 6.32], [8.17, 1.8, 0.24], [7.12, 1.14, 5.9], [9.55, 8.47, 3.09], [10.0, 10.61, 1.56], [0.57, 9.71, 6.89], [2.86, 0.07, 3.62], [6.96, 1.72, 8.43], [0.25, 4.82, 8.22], [0.5, 10.02, 4.09], [5.27, 8.41, 3.69], [2.08, 2.32, 8.39], [7.62, 3.46, 5.31], [1.04, 8.55, 1.22], [3.14, 6.6, 0.02], [4.78, 2.3, 6.96], [10.09, 7.5, 5.34], [10.26, 3.27, 6.44], [0.47, 4.87, 4.63], [3.67, 2.31, 2.42], [4.45, 6.29, 4.97], [5.61, 2.58, 4.09], [7.67, 7.7, 1.6], [6.49, 5.36, 3.59], [3.44, 0.3, 6.28], [4.13, 0.31, 8.76], [3.18, 3.59, 10.52], [5.25, 0.17, 4.79], [6.16, 3.88, 1.3], [6.67, 9.69, 8.33], [7.76, 1.68, 3.1], [7.53, 9.64, 4.26], [1.58, 1.79, 5.21], [9.89, 6.73, 0.82], [1.19, 6.97, 3.37], [8.83, 9.03, 7.05], [3.05, 5.2, 2.25], [0.94, 5.86, 10.08], [2.64, 8.71, 8.94], [2.57, 0.06, 0.31], [9.89, 9.57, 9.43]], "Si": [[7.14, 2.08, 4.53], [0.05, 2.23, 5.22], [3.45, 9.84, 9.84], [10.11, 4.44, 3.22], [4.64, 7.9, 5.09], [6.03, 9.85, 3.69], [10.24, 8.97, 7.96], [5.18, 5.57, 8.21], [10.25, 7.21, 3.76]], "Zr": [[5.45, 0.25, 6.97], [2.14, 6.77, 8.71], [2.46, 5.71, 4.64], [6.36, 8.15, 0.0], [0.27, 2.83, 8.79], [9.36, 9.64, 5.01], [1.5, 10.38, 2.07], [2.0, 3.2, 1.45], [5.61, 4.55, 5.05], [2.0, 9.91, 5.45], [5.56, 1.88, 1.82], [3.99, 2.39, 8.86], [8.34, 2.44, 7.06], [4.36, 5.15, 0.75], [8.12, 0.19, 9.35], [3.63, 1.74, 4.66], [9.47, 5.91, 9.48], [7.24, 7.63, 7.54], [7.56, 5.66, 1.91]]}}, "density": {"method": "The volume that VASP's r²SCAN+rVV10 gave after the learned potential's quench.", "known_error": "It was 4% from the measured density (root mean square) in 45 oxide glasses and dense films.", "g_per_cm3": 5.44}, "thermal_conductivity": {"method": "Calculated by the harmonic theory of Allen and Feldman, in r²SCAN+rVV10 without spin, by our plane-wave PAW DFT code. That relaxed the cell's atoms again at its volume, to 0.003 eV/Å, and found its force constants by perturbation theory, at 500 eV and Γ. They were interpolated to 4×4×4 wavevectors, with the long-ranged forces of the Born charges. A mode's diffusivity sums its couplings to the others by the heat flux, and we gave that sum's delta function a Gaussian's standard deviation of 1.2 meV, which is four spacings of the lower half of the modes. The modes have Bose–Einstein statistics, and the structure is frozen at every temperature. Anharmonicity, the long free paths of sound waves, any electrons' heat and a film's interfaces are left out.", "known_error": "It usually reads low, and it failed its check on films. For about 55 bulk oxide glasses at room temperature, it gave a median 0.8 of the measured value, and 0.65 to 1.1 for eight in ten. About a quarter of those were measured as diffusivities, which we multiplied by our own heat capacities. For 19 oxide and nitride films the median was 0.8 too, but that range was 0.5 to 1.6, and it predicted the changes between one laboratory's films no better than assuming none. In–Zn and In–Ga–Zn oxides read 0.45 to 0.75, and no oxide of Hf or Zr could be checked. Other temperatures are nearly unchecked, and the cold values can be much lower still, as Si₃N₄'s was at 100 K.", "at_300_k_w_per_m_k": 0.905, "along_x_y_and_z_at_300_k_w_per_m_k": [0.989, 0.918, 0.808], "by_temperature_w_per_m_k": {"100 K": 0.421, "150 K": 0.605, "200 K": 0.74, "250 K": 0.836, "300 K": 0.905, "400 K": 0.993, "500 K": 1.04, "600 K": 1.07}}, "dielectric_response": {"method": "Perturbation theory in r²SCAN+rVV10 by our DFT code, on a shifted 2×2×2 mesh, with the ions' part from the harmonic modes at Γ. One soft mode can dominate that part in a cell.", "known_error": "These weren't themselves checked against measurements. In 356 oxide cells both constants were a median 2% above those of a method in VASP, whose static constant erred by about 25% against measured oxides. That one was 1.6 to 1.8 times too high for five of nine films with much La or Zr, and only 0.4 to 0.6 of the four highest measured constants, those of Nb₂O₅, SrTa₂O₆, LaLuO₃ and a bismuth borate.", "electronic_dielectric_constant": 4.11, "static_dielectric_constant": 18.1, "mean_born_charges_e": {"Hf": 4.98, "O": -2.33, "Si": 3.64, "Zr": 5.05}}, "run_times": ["r²SCAN+rVV10 relaxation, perturbation theory with a field and Allen–Feldman sums in our DFT code (99 atoms): 531 s on 16 vCPUs (AMD EPYC)."]}